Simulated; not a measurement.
{"step": "CN* → C* + N*", "face": "CoAl(110)", "about": "Part of a network of reactions for the thermal atomic layer deposition of CoAl on itself. The slab was cut from the crystal at rev-vdW-DF2's lattice (a = 2.839 Å), and is 6.2 Å thick, with its lowest 50% of atoms held and Al and Co outermost. It's the face that NiAl and RhAl have lowest in rev-vdW-DF2, and its surface energy is 5% above that of CoAl's own lowest, (210), at the middle of the film's range of chemical potentials. In rev-vdW-DF2's tests of this slab with Cl, CO and an adatom, a finer k-mesh than the energies' moved an energy of adsorption by up to 0.02 eV (0.8%), a wider cell (where the site was the same) by 0.006 eV (0.3%), and more held layers by 0.04 eV (1.9%), where the percentages are of those energies' mean size. The clean slab has no moment in rev-vdW-DF2, but r²SCAN+rVV10 has a magnetic state that is 41 meV an atom lower, which isn't used.", "method": "Plane-wave PAW DFT in our DFT code. rev-vdW-DF2 made the structures and vibrations, from starts that learned potentials proposed, and r²SCAN+rVV10, optB88-vdW and RPBE are single points on those structures. optB88-vdW is close kin to rev-vdW-DF2, so their agreement shows little, and RPBE has no dispersion, so it binds large fragments too weakly. A star marks what is adsorbed. Each fragment is alone in its cell on a clean face, where a film that grows is crowded and rough. Energies are electronic, with no zero-point energy unless they say so. The slab is Al32Co32, with its lowest 32 atoms held, in a cell of 0.91 nm² by 20 Å, with a dipole correction. Its k-mesh is 2×2 shifted for structures and 3×3 shifted for energies, which are extrapolated from a Gaussian smearing of 0.2 eV. Each energy had a search for lower electronic states. rev-vdW-DF2's also tested for a magnet, and the other methods have spin only where it found one. Wavenumbers are with the slab held still, so by the reduced mass the stretch of a bond to one of its atoms is too low, by up to about half where that atom is much the lighter. Reactants and products are each at their lowest found, and apart, from runs that aren't among those timed here. Atoms count as bonded within 1.22 times the sum of their covalent radii plus 0.1 Å, and hollows of different stacking aren't told apart.", "search": "The learned potential PET-MAD began 18 scans and 40 guesses with the bonds half made, and refined the lowest, which it also tried at 24 other places. Another learned potential climbed from 32 copies of the lowest tops. DFT tried 3 of the lowest paths, and a lower one may exist. Moves between sites and conformers are taken to be faster than the step. One calculator jumped between all these structures, which is the likely cause of any warning on its trajectory's energy.", "known_errors": ["Against 15 barriers of small molecules on Ru, Rh, Ir and NiAl, derived from measurements (three are those of functionals that match molecular beams, one of them RPBE), the mean absolute error was 0.41 eV (46% of the mean size) in rev-vdW-DF2, 0.50 (55%) in r²SCAN+rVV10, 0.35 (39%) in optB88-vdW and 0.16 (18%) in RPBE. On average rev-vdW-DF2 put the 7 from the gas 0.56 eV (77%) too low, the 5 splittings on the surface 0.29 eV (31%) too low and the 3 recombinations 0.28 eV (22%) too high. In rev-vdW-DF2, 29 differences between them of over 0.2 eV (0.87 on average) were 58% off, and 86% had the right sign. So rev-vdW-DF2 missed our pass mark (0.2 eV and 25%, with differences under 50% off and 85% right in sign). RPBE met it. Trends between faces are barely tested. No measured case had a halogen, a precursor or a large ligand, or was on Mo or a silicide.", "A random 162 steps were searched again on PET-MAD alone, about three times as hard and from another seed. In rev-vdW-DF2 its top was over 0.1 eV lower (about 14% of a typical barrier) in 24, and that much higher in 11. Only 10 of the lower ones were converged saddles that lead to the products, and those were at most 0.5 eV lower.", "As a test of the program alone, VASP made r²SCAN+rVV10 single points on the same structures for 1099 steps of smaller fragments without spin. Its barriers differed from our DFT code's by a mean 0.004 eV (0.6% of their mean size), and by at most 0.03."], "outcome": "The top is a saddle that was converged on DFT's forces, with a negative curvature along its mode. DFT relaxations from its two sides gave the structures before and after it. Those could stop at 0.05 eV/Å, so either may be a shelf and no true minimum.", "top_above_the_reactants_eV": {"rev-vdW-DF2": 1.96, "r²SCAN+rVV10": 2.08, "optB88-vdW": 1.95, "RPBE": 2.24, "range": "0.29 eV, 14% of their mean size (0.13 eV without RPBE)"}, "reaction_energy_eV": {"rev-vdW-DF2": -0.11, "r²SCAN+rVV10": -0.22, "optB88-vdW": -0.06, "RPBE": 0.34, "range": "0.56 eV, 307% of their mean size (0.16 eV without RPBE)", "signs": "differ, but only by RPBE's"}, "rates": {"about": "By transition-state theory, at kT/h over the highest in free energy of the top and the two sides, with no tunnelling, diffusion or count of equivalent paths. Where two fragments meet, a constant is per site, and is to be multiplied by both coverages. The adsorbate's atoms vibrate harmonically on a rigid slab, with imaginary modes and those under 50 cm⁻¹ raised to that, which understates the entropy of what is loosely bound.", "°C": [200, 300, 400], "forward": {"rev-vdW-DF2_zero_point_change_to_the_top_eV": -0.05, "rev-vdW-DF2_prefactor_over_the_top_at_300_°C_per_s": "2.9e+12", "log10_rate_constant_per_s": {"rev-vdW-DF2": [-7.9, -4.3, -1.8], "r²SCAN+rVV10": [-9.2, -5.4, -2.7], "optB88-vdW": [-7.8, -4.3, -1.8], "RPBE": [-10.9, -6.9, -4.0], "range": [3.1, 2.6, 2.2], "range_without_RPBE": [1.4, 1.1, 0.9]}}, "backward": {"rev-vdW-DF2_zero_point_change_to_the_top_eV": -0.05, "rev-vdW-DF2_prefactor_over_the_top_at_300_°C_per_s": "1.1e+13", "log10_rate_constant_per_s": {"rev-vdW-DF2": [-8.5, -4.7, -2.0], "r²SCAN+rVV10": [-11.0, -6.7, -3.7], "optB88-vdW": [-7.9, -4.2, -1.6], "RPBE": [-6.7, -3.2, -0.8], "range": [4.3, 3.5, 2.9], "range_without_RPBE": [3.1, 2.5, 2.1]}}}, "in_rev-vdW-DF2": {"apart": {"CN*": "C to 1 Al and 2 Co; N to 1 Al and 1 Co", "C*": "C to 3 Al and 2 Co", "N*": "N to 3 Al and 2 Co"}, "along_the_path": {"before": {"eV_against_the_top_on_the_structures_mesh": -1.95, "parting_C1–N2_Å": 1.23, "bonded": "C to 1 Al and 2 Co; N to 1 Al and 1 Co"}, "top": {"eV_against_the_top_on_the_structures_mesh": 0.0, "parting_C1–N2_Å": 1.89, "bonded": "C to 3 Al and 2 Co; N to 2 Al and 1 Co"}, "after": {"eV_against_the_top_on_the_structures_mesh": -1.19, "parting_C1–N2_Å": 2.7, "bonded": "C to 3 Al and 2 Co; N to 2 Al and 2 Co"}}, "at_the_top": {"bonds_to_the_slab_Å": {"C1–Co(s)": [1.75, 1.78], "C1–Al(s)": [2.11, 2.15, 2.44], "N2–Al(s)": [1.88, 1.95], "N2–Co(s)": [1.89]}, "bader_charge_e": -2.6, "bader_charges_e": {"C1": -1.16, "N2": -1.45}, "work_function_eV": {"clean": 5.0, "with_it": 5.1}, "d_band_centre_of_the_bonded_atoms_when_clean_eV": -0.72, "largest_move_of_a_slab_atom_Å": 0.32, "wavenumbers_cm-1": "380i 347 407 442 515 792", "structure_Å": "C1 0.00 0.00 0.39; N2 -1.78 -0.26 0.98; Al(s) 0.06 0.01 -2.05; Al(s) -1.60 1.40 0.10; Al(s) 1.72 -1.16 0.00; Co(s) 0.94 1.39 -0.10; Co(s) -0.86 -1.45 -0.17; Al(s) -3.27 -1.16 0.10"}}, "run_times": ["a search for a fragment's poses with the learned potential PET-MAD (66 atoms): 172 s on 16 vCPUs (AMD EPYC).", "a search for a step's saddles with the learned potential PET-MAD (66 atoms): 376 s on 16 vCPUs (AMD EPYC).", "rev-vdW-DF2 search for a saddle and its ends in our DFT code, with the learned potential PET-MAD choosing the steps, 2 runs (66 atoms): 373 to 403 s each on 16 vCPUs (AMD EPYC).", "rev-vdW-DF2 relaxation of a slab in our DFT code (64 atoms): 17 s on 16 vCPUs (AMD EPYC).", "rev-vdW-DF2 single point on a slab in our DFT code, with a search for lower electronic states, 3 runs (64 to 66 atoms): 13 to 592 s each on 16 vCPUs (AMD EPYC).", "r²SCAN+rVV10 single point on a slab in our DFT code, with a search for lower electronic states, 2 runs (64 to 66 atoms): 79 to 169 s each on 16 vCPUs (AMD EPYC, Intel Xeon).", "optB88-vdW single point on a slab in our DFT code, with a search for lower electronic states, 2 runs (64 to 66 atoms): 23 to 28 s each on 16 vCPUs (AMD EPYC).", "RPBE single point on a slab in our DFT code, with a search for lower electronic states, 2 runs (64 to 66 atoms): 26 to 27 s each on 16 vCPUs (AMD EPYC).", "searches for saddles and their ends with a learned potential, and not DFT (66 atoms): 19 s on one shared H100.", "rev-vdW-DF2 force constants of an adsorbate by finite differences in our DFT code (66 atoms): 126 s on 16 vCPUs (AMD EPYC)."]}